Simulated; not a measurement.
{"formula": "Nb2PS10", "space_group": "P2_12_12", "property": "spin–orbit splittings at the band edges", "method": {"name": "r²SCAN with spin–orbit coupling", "program": "dft", "known_error": "In our tests on 11 semiconductors with no atom heavier than tellurium, r²SCAN's split-off energies were typically 5% under the measured ones (in Carrier and Wei, arXiv:cond-mat/0403409), while its gaps are usually too narrow, and its spin splittings have had only one test against measurement (Sakano et al., arXiv:1205.3005)."}, "notes": ["The bands, and so the gap, were made self-consistent with spin–orbit coupling, with no atom moved.", "Coordinates of k are in the reciprocal axes of the conventional cell.", "The remaining notes are on the crystal's structure and ground state.", "The gap in r²SCAN+rVV10 is typically 20 to 30% too narrow, by our tests."], "values": {"r²SCAN_gap_without_the_coupling_eV": 1.67, "r²SCAN_gap_with_the_coupling_eV": 1.67, "valence_top_at": "near k = (0.44, 0, 0)", "conduction_bottom_at": "Γ", "valence_spin_splitting_meV": 1, "conduction_spin_splitting_meV": 0, "conduction_spin_splitting_coefficient_α_eV_Å": "under 0.05"}, "structure": {"cell": {"a": 12.991, "b": 13.84, "c": 7.195}, "sites": [["Nb", "4c", 0.0827, 0.2457, 0.4394], ["Nb", "4c", 0.2093, 0.748, 0.4314], ["P", "4c", 0.0571, 0.6539, 0.1226], ["S", "4c", 0.0601, 0.6187, 0.3997], ["S", "4c", 0.0663, 0.8128, 0.6464], ["S", "4c", 0.0655, 0.8765, 0.3901], ["S", "4c", 0.0716, 0.5327, 0.9455], ["S", "4c", 0.0736, 0.2718, 0.0804], ["S", "4c", 0.1508, 0.357, 0.6815], ["S", "4c", 0.1704, 0.1074, 0.5959], ["S", "4c", 0.1902, 0.7238, 0.0713], ["S", "4c", 0.2001, 0.3869, 0.4196], ["S", "4c", 0.2211, 0.1325, 0.3328]], "relaxed_in": "r²SCAN+rVV10", "starting_structure": "a measured one from the Crystallography Open Database"}, "ground_state": {"method": "r²SCAN+rVV10", "program": "dft", "energy_above_hull_meV_per_atom": 0, "magnetic_order": "none"}, "notes_on_the_results": {"notes": ["Without the coupling, neither edge is a threefold level that lies clear of the other bands, so no split-off energy is given.", "Spins at the valence edge: the band's two branches lie within 1 meV of each other. The edge lies 0.030 Å⁻¹ from the zone-boundary point k = (0.5, 0, 0), where time reversal makes them meet, and 3.2 meV higher than the band there. That is more than the splitting, so the edge has been moved by something else, and no Rashba coefficient describes it.", "Spins at the conduction edge: the band's two branches lie within 1 meV of each other. Near Γ they have no splitting that is linear in k, or one with a coefficient under 0.05 eV Å."]}, "run_times": {"this_property": ["r²SCAN single point (52 atoms, 8 k-points): 90 s on 4 vCPUs (Intel Xeon).", "r²SCAN single point (52 atoms, 32 k-points): 67 s on 16 vCPUs (AMD EPYC).", "r²SCAN single point with band energies, 5 runs (52 atoms, 8 k-points): from 66 s (bands at 8 k-points) to 4.8 min (bands at 36 k-points) on 16 vCPUs, summing to 12 min.", "r²SCAN+SOC single point with band energies (52 atoms, 8 k-points, with a search for the band edges): 3.8 h on 16 vCPUs (AMD EPYC).", "Together these used 65 vCPU-hours."]}}